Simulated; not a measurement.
{"formula": "SrMgRhGe2", "space_group": "I-4m2", "property": "electric field gradients and quadrupole couplings", "method": {"name": "r²SCAN", "program": "dft", "known_error": "In our tests on 74 crystals, 83 quadrupole couplings of various elements lay typically 10% from the measured ones, and within 25% four times in five, though small ones can be far off."}, "notes": ["The gradients are for atoms at rest. Vzz is the tensor's principal value of largest size. A coupling is the size of eQVzz/h, for the isotope's tabulated quadrupole moment Q (Stone, IAEA, INDC(NDS)-0833, 2021)."], "caution": "Some of these results are doubtful; see the notes after them.", "structure": {"cell": {"a": 4.256, "c": 11.215}, "sites": [["Sr", "2a", 0, 0, 0], ["Mg", "2c", 0, 0.5, 0.25], ["Rh", "2d", 0, 0.5, 0.75], ["Ge", "4e", 0, 0, 0.3824]], "relaxed_in": "r²SCAN", "starting_structure": "a calculated one from the Open Quantum Materials Database"}, "values": {"sites": {"Sr": {"Vzz_1e21_V_per_m2": -0.03}, "Mg": {"Vzz_1e21_V_per_m2": 0.34, "asymmetry": 0.0, "Vzz_axis": "along c", "isotope": "25Mg", "quadrupole_coupling_size_MHz": 1.63, "highest_NQR_line_MHz": 0.488}, "Rh": {"Vzz_1e21_V_per_m2": 0.5, "asymmetry": 0.0}, "Ge": {"Vzz_1e21_V_per_m2": 7.51, "asymmetry": 0.7, "isotope": "73Ge", "quadrupole_coupling_size_MHz": 35.6, "highest_NQR_line_MHz": 5.69}}}, "ground_state": {"method": "r²SCAN", "program": "dft", "energy_above_hull_meV_per_atom": 115, "magnetic_order": "none"}, "notes_on_the_results": {"notes": ["At Sr, Rh and Ge, a coarser mesh of k-points may change the gradient by up to a quarter, or by 0.04 × 10²¹ V/m² where it is small.", "At Sr the asymmetry comes out as 0.00, and 87Sr's coupling and highest NQR line as 0.19 and 0.032 MHz. Only Vzz is given as a value, and it shows only that the gradient is near zero, since in a metal so small a one may be mostly the k-mesh's noise."]}, "run_times": {"this_property": ["r²SCAN single point with electric field gradients, 2 runs (5 atoms): 31 s (1,944 k-points) and 51 s (4,000 k-points) on 4 vCPUs (Intel Xeon)."]}}